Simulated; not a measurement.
{"formula": "NaLiMoO4", "space_group": "Cmcm", "property": "effective masses", "method": {"name": "r²SCAN without spin–orbit coupling or phonons, as the bare bands' conductivity masses, averaged over each edge's carriers at 300 K", "program": "The DFT code and BoltzTraP2 26.3.1"}, "notes": ["A carrier's mass is the harmonic mean over directions.", "The distance to the next band is the least at one k-point, among the states within 0.1 eV of the edge.", "A density-of-states mass gives the effective density of states at 300 K, and can lie under the conductivity mass where a band isn't parabolic.", "Coordinates of k are in the reciprocal axes of the conventional cell.", "The remaining notes are on the crystal's structure and ground state.", "In a wide-gap oxide of Ti, V, Nb, Ta, Mo or W, the gap in r²SCAN is typically 0 to 15% below the measured edge of absorption, by our tests."], "caution": "Some of these results are doubtful; see the notes after them.", "values": {"electron_mass_mₑ": 8.1, "electron_masses_by_direction_mₑ": {"along a": 6.4, "along c": 8.3, "along b": 10}, "electron_density_of_states_mass_mₑ": 7.1, "effective_density_of_conduction_states_at_300_K_per_cm3": 4.8e+20, "conduction_bottom_at": "Γ", "distance_to_the_next_conduction_band_eV": 0.04, "hole_mass_mₑ": 3.1, "hole_masses_by_direction_mₑ": {"along a": 1.6, "along c": 4.7, "along b": 7.2}, "hole_density_of_states_mass_mₑ": 4.7, "effective_density_of_valence_states_at_300_K_per_cm3": 2.6e+20, "valence_top_at": "zone-boundary point k = (0, 1, 0)", "distance_to_the_next_valence_band_eV": 0.0}, "structure": {"cell": {"a": 6.26, "b": 9.247, "c": 6.461}, "sites": [["Na", "4a", 0, 0, 0], ["Li", "4c", 0, 0.3391, 0.25], ["Mo", "4c", 0, 0.6362, 0.25], ["O", "8f", 0, 0.2567, 0.5234], ["O", "8g", 0.2197, 0.5153, 0.25]], "relaxed_in": "r²SCAN", "starting_structure": "a calculated one from the Alexandria database"}, "ground_state": {"method": "r²SCAN", "program": "dft", "energy_above_hull_meV_per_atom": 33, "magnetic_order": "none"}, "notes_on_the_results": {"on_the_method": {"known_error": "We have no test on bands as narrow as its electrons' and holes', whose masses depend strongly on the functional, and whose real carriers often hop as small polarons."}}, "run_times": {"this_property": ["r²SCAN single point with band energies (14 atoms, 48 k-points, bands at 60 k-points): 16 s on 4 vCPUs (Intel Xeon).", "r²SCAN single point with band energies, 4 runs (14 atoms, 48 k-points): from 8 s (bands at 282 k-points) to 14 s (bands at 320 k-points) on 16 vCPUs (Intel Xeon), summing to 46 s.", "BoltzTraP2, band interpolation and Boltzmann transport (14 atoms, 9 bands, 509 irreducible k-points): 6 s on 4 vCPUs (AMD EPYC).", "Together these used 14 vCPU-minutes."]}}